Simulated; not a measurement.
{"formula": "Bi2MnTiO6", "space_group": "Pm", "property": "refractive index and optical absorption", "method": {"name": "r²SCAN+U by independent particles, moved to HSE06's gap, without excitons, local fields, phonons or spin–orbit coupling", "program": "dft", "known_error": "We have no test on magnets, and in our tests on 54 other crystals with direct gaps over 1.2 eV, it missed the refractive index measured below the gap by 3% on average."}, "notes": ["In a magnet one shift for all transitions is crude, and those within an ion's own shell, which colour many such crystals, are missing. If p, d or f levels of Bi form a band edge, spin–orbit coupling mixes them, which can brighten a weak or forbidden transition, though not one that parity forbids, and can shrink the spread between polarisations.", "Spin–orbit coupling, which is left out, narrows the band gap by an estimated 0.22 eV, and may move the onsets by as much.", "The onsets share the error of HSE06's gap. In our tests on 44 magnetic insulators of 3d metals, HSE06 missed the measured gap, mostly an edge of absorption, by 0.7 eV on average, and was usually too wide.", "The remaining notes are on the crystal's structure and ground state.", "In our tests on oxides, the gap in r²SCAN with a U missed measured ones by 0.5 eV on average, and was about as often too wide as too narrow.", "With spin–orbit coupling a gap in r²SCAN+U is usually too narrow, so it needn't be nearer the real one than the gap without.", "r²SCAN+U can choose the wrong magnetic order, or give one to a crystal that really has none."], "structure": {"cell": {"a": 4.911, "b": 5.429, "c": 5.43, "beta": 92.76}, "sites": [["Bi", "1a", 0, 0, 0], ["Bi", "1b", 0.0248, 0.5, 0.5374], ["Mn", "1a", 0.4445, 0, 0.5689], ["Ti", "1b", 0.4206, 0.5, 0.0874], ["O", "1a", 0.8473, 0, 0.6255], ["O", "1b", 0.7814, 0.5, 0.1084], ["O", "2c", 0.2894, 0.2669, 0.3243], ["O", "2c", 0.2864, 0.2593, 0.8407]], "relaxed_in": "r²SCAN+U (U = 1.7 eV on Mn and 1.4 eV on Ti)", "starting_structure": "a calculated one from the Alexandria database"}, "values": {"refractive_index_at_long_wavelengths": 2.24, "electronic_permittivity": 5.02, "refractive_index_at_589_nm": 2.33, "refractive_index_at_589_nm_by_polarisation": {"at 21° from a": 2.27, "along b": 2.35, "at 24° from c": 2.37}, "birefringence_at_long_wavelengths": 0.091, "birefringence_at_589_nm": 0.107, "abbe_number": null, "onset_of_direct_absorption_at_1_per_μm_eV": 3.29, "onset_above_band_gap_eV": 0.81, "onset_of_direct_absorption_at_10_per_μm_eV": 4.19, "direct_absorption_at_589_nm_per_μm": 0, "efficiency_of_an_ideal_solar_cell_0.5_μm_thick_by_direct_absorption_percent": 3.1}, "ground_state": {"method": "r²SCAN+U", "program": "dft", "energy_above_hull_meV_per_atom": 37, "magnetic_order": "antiferromagnetic"}, "notes_on_the_results": {"notes": ["Every transition is moved up by 0.76 eV, which makes the least direct gap 2.56 eV, as in HSE06. The band gap in HSE06 is 2.48 eV, and without phonons nothing is absorbed between the two.", "The transition across r²SCAN+U's least direct gap is forbidden or nearly so: its Kane energy 2|p|²/m is under 0.01 eV. The first transition at that point whose mean Kane energy is 1 eV or more lies 1.98 eV higher.", "Direct absorption that is under 1 per μm, but can still matter in a thick piece, begins at the least direct gap of 2.56 eV.", "Some polarisation reaches 1 per μm at 3.18 eV, and at 3.34 eV all of them do, a spread of 0.17 eV. The first polarisation lies nearly perpendicular to the bc plane and the last at 3° from c, 90° apart.", "Up to 10 eV, the mean ε₂, smoothed by 0.1 eV, has a peak of 7.5 at 6.9 eV.", "The mean index rises by 0.0739 from 656 to 486 nm, for an Abbe number of 18.0, which doesn't count, since the crystal absorbs at or near those wavelengths.", "Sunlight (AM1.5G) offers 6.4 mA/cm² above the band gap of 2.48 eV, of which a film 500 nm thick on a mirror, with no reflection at its front, absorbs 1.6 by direct transitions. With only the radiative loss of a perfect absorber with that gap, a film's efficiency would be 3.1%."]}, "run_times": {"this_property": ["HSE06 single point with band energies (20 atoms, 3×3×3 k-mesh, bands at 5 k-points, spin-polarised): 70 s on 16 vCPUs (AMD EPYC).", "r²SCAN+U single point with independent-particle optics (20 atoms, 144 k-points, 72-point k-mesh for the optics, 175 bands, k·p interpolation between the k-points, spin-polarised): 83 s on 16 vCPUs (AMD EPYC).", "r²SCAN+U single point with independent-particle optics (20 atoms, 144 k-points, 1 k-point for the optics, 49 empty bands, spin-polarised): 44 s on 16 vCPUs (AMD EPYC).", "Together these used 53 vCPU-minutes."]}}